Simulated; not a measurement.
{"material": "amorphous La₀.₈Y₀.₂O₁.₅ on monolayer MoS₂", "family": "amorphous insulators on monolayer channels", "design": {"channel": "MoS2", "host": "La", "guest": "Y", "share": 0.2, "nitrogen": 0}, "what": "one cell of amorphous La₀.₈Y₀.₂O₁.₅", "formula": "La29Y7O54", "method": "Quenched from the melt with the learned potential PET-MAD, which also gave the vibrations, and relaxed with its cell in r²SCAN (our DFT code). The gap with vibrations is from one snapshot, so its difference from the gap at rest is noisy. A gap is at Γ. It passes over one filled level for every 20 anions, and up to as many empty ones that are spread over fewer than ten atoms. The optical permittivity is from r²SCAN in VASP.", "check_against_measurements": {"summary": "This method failed its check, against 20 barriers for holes by photoemission on MoS₂ and WS₂ of one or more layers. A change of insulator was 1.31 eV off (root mean square), where 0.5 was allowed and predicting no change gives 1.28. The values were 1.0 eV off, and the worst, one each of TiO₂ and ZnO, 2.5 eV. Three changes of channel on silica were 0.95 eV off, against 0.57. Six conduction edges by internal photoemission were from 0.4 eV too low to 1.4 eV too high. These figures are from before hydrogen was tethered to the anions in the melt. The channel's gap, which the barrier for electrons subtracts, is unchecked, as are the density, the permittivity and the bonds.", "properties": {}}, "caveats": ["By our own rule, a cell is partly crystallised if its cations' strongest Bragg peak is over half a perfect crystal's. Glassy ones have 0.15 to 0.4 of it, and some lie between.", "The hybrid's gaps of these glasses can miss those of real films by about 2 eV either way. Silica's is 9.9 eV against a measured 8.9 (Afanas'ev and Stesmans, 2000)."], "quench_ps": 13.8, "partly_crystallised": true, "density_g_cm3": 5.969, "optical_permittivity_zz": 4.155, "gap_ev": {"r2scan": 3.862, "hse06": 4.878, "dielectric_dependent_pbe0": 5.532, "dielectric_dependent_pbe0_with_vibrations": 5.248}, "cations": {"La": {"anions_around": 6.31, "median_bond_angstrom": 2.462}, "Y": {"anions_around": 5.714, "median_bond_angstrom": 2.223}}, "largest_force_left_ev_angstrom": 0.036, "structure_from_learned_potential": {"lattice_angstrom": [[11.503, 0.0, 0.0], [0.0, 11.503, 0.0], [0.0, 0.0, 11.503]], "sites_fractional": [["La", 0.6856, 0.0187, 0.9296], ["La", 0.9805, 0.1491, 0.987], ["O", 0.7929, 0.4703, 0.8278], ["O", 0.2571, 0.2518, 0.9954], ["La", 0.1757, 0.6778, 0.7001], ["O", 0.0952, 0.7672, 0.2184], ["La", 0.4722, 0.1184, 0.703], ["O", 0.7952, 0.1047, 0.4395], ["La", 0.2723, 0.6477, 0.2849], ["Y", 0.1808, 0.3392, 0.1397], ["O", 0.4132, 0.5714, 0.4077], ["O", 0.003, 0.394, 0.3237], ["La", 0.2351, 0.2942, 0.7993], ["Y", 0.7707, 0.7375, 0.3148], ["O", 0.9964, 0.5626, 0.6806], ["O", 0.7895, 0.2152, 0.9333], ["O", 0.0829, 0.8489, 0.624], ["La", 0.4433, 0.1756, 0.0914], ["O", 0.6684, 0.582, 0.3647], ["O", 0.8944, 0.0312, 0.6888], ["Y", 0.9878, 0.8392, 0.065], ["O", 0.5469, 0.5566, 0.8882], ["O", 0.1975, 0.5012, 0.8409], ["O", 0.8522, 0.8641, 0.2025], ["O", 0.3526, 0.9835, 0.0738], ["O", 0.6001, 0.0337, 0.1163], ["O", 0.6078, 0.8427, 0.3207], ["O", 0.592, 0.5994, 0.6143], ["Y", 0.6606, 0.2485, 0.4822], ["O", 0.1055, 0.992, 0.0559], ["La", 0.724, 0.6307, 0.97], ["La", 0.027, 0.7945, 0.4287], ["Y", 0.544, 0.6924, 0.4559], ["La", 0.7192, 0.9588, 0.5783], ["O", 0.033, 0.228, 0.5494], ["La", 0.9775, 0.1831, 0.3569], ["O", 0.8898, 0.9578, 0.9424], ["O", 0.6324, 0.8082, 0.9819], ["O", 0.5689, 0.0839, 0.5119], ["Y", 0.7794, 0.3169, 0.1089], ["O", 0.366, 0.653, 0.6991], ["La", 0.5286, 0.4521, 0.2534], ["La", 0.6101, 0.3439, 0.8594], ["O", 0.5256, 0.1537, 0.8999], ["O", 0.4427, 0.6259, 0.1508], ["O", 0.0989, 0.8017, 0.8744], ["La", 0.9971, 0.4797, 0.8818], ["La", 0.4342, 0.9583, 0.4306], ["O", 0.7104, 0.3094, 0.2962], ["O", 0.4322, 0.3255, 0.7463], ["O", 0.3922, 0.0967, 0.2882], ["O", 0.2565, 0.0844, 0.7715], ["O", 0.0786, 0.9963, 0.4033], ["O", 0.2433, 0.3795, 0.5672], ["O", 0.3798, 0.7736, 0.9306], ["La", 0.9289, 0.8484, 0.7749], ["O", 0.9311, 0.6592, 0.0014], ["O", 0.5299, 0.8405, 0.5713], ["La", 0.2502, 0.9351, 0.9125], ["La", 0.1272, 0.0497, 0.6028], ["Y", 0.8142, 0.4577, 0.3561], ["La", 0.3573, 0.5795, 0.9647], ["O", 0.8187, 0.8023, 0.4874], ["O", 0.9912, 0.3634, 0.0612], ["O", 0.1552, 0.6384, 0.4772], ["O", 0.6039, 0.9648, 0.7557], ["O", 0.1947, 0.5313, 0.124], ["O", 0.9204, 0.6217, 0.3564], ["La", 0.21, 0.9901, 0.2299], ["O", 0.8724, 0.1509, 0.168], ["La", 0.5354, 0.7542, 0.7662], ["O", 0.0263, 0.2799, 0.8192], ["La", 0.8724, 0.2343, 0.6911], ["O", 0.7911, 0.5086, 0.1549], ["O", 0.1587, 0.1932, 0.2617], ["O", 0.4981, 0.3421, 0.4484], ["O", 0.3604, 0.3453, 0.2204], ["La", 0.7861, 0.5713, 0.6491], ["La", 0.3203, 0.2492, 0.402], ["La", 0.4879, 0.8371, 0.1219], ["La", 0.0684, 0.4523, 0.5147], ["O", 0.5906, 0.3422, 0.0702], ["La", 0.7368, 0.0246, 0.2552], ["O", 0.7596, 0.7277, 0.7751], ["O", 0.3422, 0.8333, 0.2941], ["O", 0.818, 0.3862, 0.5334], ["O", 0.6663, 0.2337, 0.6798], ["La", 0.4211, 0.475, 0.6031], ["O", 0.3146, 0.0863, 0.5339], ["La", 0.9973, 0.5637, 0.1729]]}, "structure_after_r2scan": {"lattice_angstrom": [[11.854, -0.024, 0.04], [-0.024, 11.295, 0.13], [0.04, 0.13, 11.46]], "sites_fractional": [["La", 0.69, 0.0176, 0.9265], ["La", 0.9766, 0.1537, 0.9888], ["O", 0.7912, 0.4749, 0.8274], ["O", 0.2721, 0.2594, 0.989], ["La", 0.1739, 0.6746, 0.6954], ["O", 0.099, 0.7722, 0.2256], ["La", 0.4744, 0.1173, 0.7048], ["O", 0.797, 0.1086, 0.4502], ["La", 0.2731, 0.648, 0.2887], ["Y", 0.1905, 0.3398, 0.1315], ["O", 0.4194, 0.5791, 0.4091], ["O", 0.9961, 0.3922, 0.328], ["La", 0.2332, 0.2951, 0.7935], ["Y", 0.7685, 0.7391, 0.311], ["O", 0.9928, 0.5634, 0.6776], ["O", 0.7911, 0.217, 0.9314], ["O", 0.069, 0.8479, 0.6193], ["La", 0.4472, 0.1779, 0.0862], ["O", 0.6687, 0.5778, 0.3527], ["O", 0.8689, 0.0218, 0.7036], ["Y", 0.9808, 0.8519, 0.0883], ["O", 0.5458, 0.5603, 0.8912], ["O", 0.1886, 0.4985, 0.8408], ["O", 0.8647, 0.8839, 0.2338], ["O", 0.3543, 0.9858, 0.0738], ["O", 0.6057, 0.042, 0.1152], ["O", 0.6112, 0.8474, 0.3205], ["O", 0.5925, 0.5887, 0.617], ["Y", 0.6575, 0.252, 0.4849], ["O", 0.1061, 0.9961, 0.0577], ["La", 0.7282, 0.6286, 0.9699], ["La", 0.019, 0.7921, 0.4253], ["Y", 0.5556, 0.6898, 0.457], ["La", 0.716, 0.9499, 0.5846], ["O", 0.0304, 0.2197, 0.5476], ["La", 0.9796, 0.1757, 0.3531], ["O", 0.8922, 0.9596, 0.9529], ["O", 0.6447, 0.8071, 0.9989], ["O", 0.5725, 0.0817, 0.5096], ["Y", 0.7677, 0.3128, 0.1051], ["O", 0.3623, 0.6462, 0.7122], ["La", 0.5265, 0.4547, 0.2499], ["La", 0.6081, 0.3507, 0.8518], ["O", 0.532, 0.1546, 0.8968], ["O", 0.4394, 0.6258, 0.1479], ["O", 0.1157, 0.7945, 0.8591], ["La", 0.9929, 0.4752, 0.876], ["La", 0.4395, 0.9576, 0.4282], ["O", 0.7046, 0.3053, 0.2944], ["O", 0.4294, 0.3259, 0.7456], ["O", 0.3959, 0.1004, 0.2859], ["O", 0.2584, 0.0807, 0.769], ["O", 0.0836, 0.9939, 0.4022], ["O", 0.2397, 0.3776, 0.5686], ["O", 0.3888, 0.7784, 0.9329], ["La", 0.9335, 0.842, 0.7902], ["O", 0.9286, 0.6792, 0.0072], ["O", 0.5265, 0.8344, 0.5719], ["La", 0.2503, 0.9339, 0.9165], ["La", 0.1341, 0.0451, 0.5988], ["Y", 0.8138, 0.4537, 0.3492], ["La", 0.3565, 0.5805, 0.9615], ["O", 0.795, 0.7765, 0.4949], ["O", 0.0088, 0.3624, 0.0569], ["O", 0.1502, 0.6356, 0.4705], ["O", 0.5969, 0.9605, 0.7583], ["O", 0.1953, 0.5351, 0.1291], ["O", 0.9144, 0.623, 0.3445], ["La", 0.2156, 0.9913, 0.2308], ["O", 0.8693, 0.1549, 0.1702], ["La", 0.5325, 0.7481, 0.7677], ["O", 0.0236, 0.278, 0.8123], ["La", 0.8676, 0.2268, 0.6865], ["O", 0.8006, 0.4999, 0.1447], ["O", 0.1624, 0.1973, 0.2623], ["O", 0.4957, 0.3403, 0.4486], ["O", 0.3615, 0.3513, 0.2173], ["La", 0.7876, 0.5812, 0.6418], ["La", 0.3218, 0.2495, 0.3987], ["La", 0.4891, 0.8374, 0.1205], ["La", 0.063, 0.4438, 0.5163], ["O", 0.5901, 0.3468, 0.0664], ["La", 0.7274, 0.0369, 0.2651], ["O", 0.7604, 0.7351, 0.774], ["O", 0.3456, 0.835, 0.2924], ["O", 0.8176, 0.3901, 0.5317], ["O", 0.6646, 0.2361, 0.6799], ["La", 0.4163, 0.4763, 0.6001], ["O", 0.315, 0.0785, 0.5286], ["La", 0.0017, 0.5604, 0.168]]}, "run_times": ["r²SCAN and HSE06 on the channel in our DFT code, 2 runs (3 to 12 atoms): 8 to 30 s each on 16 vCPUs (AMD EPYC, Intel Xeon).", "melt, quench and vibrations of the glass with PET-MAD, 6 runs (90 atoms): 1,531 to 1,682 s each on 4 vCPUs (AMD EPYC).", "r²SCAN relaxation of the glass in our DFT code, 6 runs (90 atoms): 115 to 492 s each on 16 vCPUs (AMD EPYC).", "levels of the glass in our DFT code, once with HSE06 and twice with dielectric-dependent PBE0, 6 runs (90 atoms): 257 to 524 s each on 16 vCPUs (AMD EPYC, Intel Xeon).", "melt and quench of the film with PET-MAD, 16 runs (112 atoms): 1,312 to 1,996 s each on 4 vCPUs (AMD EPYC).", "relaxation of the sheet on the film with PET-MAD and D3, 16 runs (148 atoms): 365 to 555 s each on 4 vCPUs (AMD EPYC).", "r²SCAN+rVV10 relaxation of the stack in our DFT code, 16 runs (148 atoms): 80 to 166 s each on 16 vCPUs (AMD EPYC, Intel Xeon)."]}